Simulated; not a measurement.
{"material": "amorphous Y₂Zr₂O₇ on Ge", "family": "amorphous insulators on silicon, germanium and other cubic channels", "design": {"channel": "Ge", "host": "Zr", "guest": "Y", "share": 0.5, "nitrogen": 0}, "what": "one periodic stack of amorphous Y₂Zr₂O₇ and Ge(001), with two interfaces", "formula": "Y22Zr22Ge88O93", "method": "A stack is periodic, with two abrupt interfaces on Ge(001), and has no native oxide, interlayer, hydrogen or fixed charge. The insulator has just enough extra anions to take the electrons of the faces' cut bonds. The insulator was melted and quenched between the faces by the learned potential PET-MAD, with every mass set to 25 u, under restraints that keep the channel whole, its back bonds free of anions, the anions apart and the film unpolarised. Then r²SCAN relaxed it for up to about eight steps at one k-point, with the channel's inner planes held, and lined up the two sides by the potentials at their atoms. The insulator's edges are medians over 6 cells of the glass alone, which PET-MAD quenched and r²SCAN relaxed. They are from PBE0 with 1/ε∞ of exact exchange, in one snapshot of PET-MAD's zero-point and 300 K vibrations. The channel's edges are HSE06's at r²SCAN's lattice, with the valence edge raised as spin–orbit coupling raises r²SCAN's. The code is our DFT code, but for the channel's lattice and spin–orbit shift and the glass's ε∞, which are VASP's.", "check_against_measurements": {"summary": "This method failed its check, against internal photoemission from one group on 12 channels and photoemission from seven groups on silicon. Between channels, a change in the insulator's conduction edge over the channel's valence edge was 0.68 eV off (root mean square), where 0.5 was allowed and predicting no change gives 0.70. A change of insulator was 0.69 eV off for electrons, against 0.64, and 0.87 for holes, against 0.92. Without silica, both were about twice as far off as predicting no change. Against internal photoemission, the conduction edges of insulators other than silica lay 0.5 eV too low on silicon, on average, and 0.5 eV too high on germanium. Barriers for holes were 0.7 eV too high on average, and Al₂O₃'s and HfO₂'s on silicon 0.9 to 2.3 eV too high. Nine of the alloy channels weren't compared, SiGe among them. The channel's gap, which the barrier for electrons subtracts, is unchecked, as are the density, the permittivity and the bonds.", "properties": {}}, "caveats": ["The potential feels no long-range field, and it sets where the ions near the interface end up, and so the interface's dipole. Melting eight pairs again in r²SCAN moved their mean barriers by up to 0.7 eV, and the standard errors leave that out.", "A stack has a gap if r²SCAN gives it over 0.3 eV at its one k-point. The others are averaged in, and the mean is unsound if they are the majority.", "By our own rule, a cell is partly crystallised if its cations' strongest Bragg peak is over half a perfect crystal's. Glassy ones have 0.15 to 0.4 of it, and some lie between.", "The hybrid's gaps of these glasses can miss those of real films by about 2 eV either way. Silica's is 9.9 eV against a measured 8.9 (Afanas'ev and Stesmans, 2000)."], "this_stack": {"electron_barrier_ev": 2.761, "hole_barrier_ev": 2.346, "r2scan_gap_at_one_k_point_ev": 0.892}, "mean_of_all_stacks": {"electron_barrier_ev": 2.474, "hole_barrier_ev": 2.634, "percent_with_a_gap": 100.0}, "partly_crystallised": false, "strongest_bragg_peak_of_the_cations": 0.484, "mean_atom_of_the_channel_faces": {"bonds_to_insulator_anions": 2.0, "bonds_to_insulator_cations": 0.0, "bonds_along_the_face": 0.0, "share_with_under_four_bonds": 0.0}, "largest_force_left_ev_angstrom": 0.216, "quench_ps": 13.8, "structure_from_learned_potential": {"lattice_angstrom": [[11.361, 0.0, 0.0], [0.0, 11.361, 0.0], [0.0, 0.0, 31.592]], "sites_fractional": [["Ge", 0.0356, 0.0233, 0.458], ["Ge", 0.2372, 0.2464, 0.4446], ["Ge", 0.9747, 0.4902, 0.4427], ["Ge", 0.2781, 0.7737, 0.456], ["Ge", 0.4796, 0.9969, 0.4465], ["Ge", 0.7797, 0.2667, 0.4547], ["Ge", 0.5408, 0.519, 0.4551], ["Ge", 0.7369, 0.7423, 0.4439], ["Ge", 0.1213, 0.3798, 0.4021], ["Ge", 0.3687, 0.1279, 0.401], ["Ge", 0.1339, 0.8784, 0.4085], ["Ge", 0.3836, 0.6234, 0.4118], ["Ge", 0.6322, 0.371, 0.4077], ["Ge", 0.8849, 0.1219, 0.41], ["Ge", 0.6221, 0.8829, 0.4039], ["Ge", 0.8702, 0.6292, 0.3989], ["Ge", 0.999, 0.2482, 0.3601], ["Ge", 0.2479, 0.9987, 0.3587], ["Ge", 0.0055, 0.7561, 0.3607], ["Ge", 0.2544, 0.506, 0.3622], ["Ge", 0.5027, 0.2528, 0.361], ["Ge", 0.7545, 0.0051, 0.3619], ["Ge", 0.4986, 0.7496, 0.3614], ["Ge", 0.7468, 0.4966, 0.3586], ["Ge", 0.125, 0.125, 0.3147], ["Ge", 0.375, 0.375, 0.3147], ["Ge", 0.125, 0.625, 0.3147], ["Ge", 0.375, 0.875, 0.3147], ["Ge", 0.625, 0.125, 0.3147], ["Ge", 0.875, 0.375, 0.3147], ["Ge", 0.625, 0.625, 0.3147], ["Ge", 0.875, 0.875, 0.3147], ["Ge", 0.0, 0.0, 0.2697], ["Ge", 0.25, 0.25, 0.2697], ["Ge", 0.0, 0.5, 0.2697], ["Ge", 0.25, 0.75, 0.2697], ["Ge", 0.5, 0.0, 0.2697], ["Ge", 0.75, 0.25, 0.2697], ["Ge", 0.5, 0.5, 0.2697], ["Ge", 0.75, 0.75, 0.2697], ["Ge", 0.125, 0.375, 0.2248], ["Ge", 0.375, 0.125, 0.2248], ["Ge", 0.125, 0.875, 0.2248], ["Ge", 0.375, 0.625, 0.2248], ["Ge", 0.625, 0.375, 0.2248], ["Ge", 0.875, 0.125, 0.2248], ["Ge", 0.625, 0.875, 0.2248], ["Ge", 0.875, 0.625, 0.2248], ["Ge", 0.0, 0.25, 0.1798], ["Ge", 0.25, 0.0, 0.1798], ["Ge", 0.0, 0.75, 0.1798], ["Ge", 0.25, 0.5, 0.1798], ["Ge", 0.5, 0.25, 0.1798], ["Ge", 0.75, 0.0, 0.1798], ["Ge", 0.5, 0.75, 0.1798], ["Ge", 0.75, 0.5, 0.1798], ["Ge", 0.125, 0.125, 0.1349], ["Ge", 0.375, 0.375, 0.1349], ["Ge", 0.125, 0.625, 0.1349], ["Ge", 0.375, 0.875, 0.1349], ["Ge", 0.625, 0.125, 0.1349], ["Ge", 0.875, 0.375, 0.1349], ["Ge", 0.625, 0.625, 0.1349], ["Ge", 0.875, 0.875, 0.1349], ["Ge", 0.0061, 0.9928, 0.0915], ["Ge", 0.2478, 0.2548, 0.0895], ["Ge", 0.0005, 0.5012, 0.0862], ["Ge", 0.253, 0.7499, 0.088], ["Ge", 0.5015, 0.9999, 0.0867], ["Ge", 0.7534, 0.2501, 0.0882], ["Ge", 0.5058, 0.4995, 0.0894], ["Ge", 0.7482, 0.754, 0.0883], ["Ge", 0.1435, 0.3911, 0.0406], ["Ge", 0.3662, 0.1248, 0.0445], ["Ge", 0.1237, 0.8719, 0.0429], ["Ge", 0.3917, 0.6346, 0.0447], ["Ge", 0.632, 0.3789, 0.0425], ["Ge", 0.8937, 0.1259, 0.0486], ["Ge", 0.6406, 0.8893, 0.0394], ["Ge", 0.8653, 0.6242, 0.0423], ["Ge", 0.0367, 0.2328, 0.0051], ["Ge", 0.227, 0.0155, 0.9962], ["Ge", 0.9762, 0.7647, 0.9991], ["Ge", 0.2914, 0.5078, 0.994], ["Ge", 0.4773, 0.2716, 0.0051], ["Ge", 0.7954, 0.0022, 0.9961], ["Ge", 0.5338, 0.742, 0.9974], ["Ge", 0.732, 0.519, 0.9915], ["O", 0.5429, 0.2842, 0.7338], ["O", 0.6053, 0.9152, 0.5407], ["O", 0.0007, 0.5286, 0.6212], ["O", 0.4334, 0.1299, 0.6746], ["Y", 0.1622, 0.1189, 0.7693], ["O", 0.8075, 0.4107, 0.5634], ["Zr", 0.1048, 0.9657, 0.579], ["O", 0.7912, 0.4852, 0.9415], ["O", 0.6525, 0.4882, 0.7837], ["O", 0.6207, 0.6236, 0.9767], ["Y", 0.0466, 0.1629, 0.6568], ["O", 0.3851, 0.888, 0.4741], ["O", 0.8042, 0.603, 0.6627], ["O", 0.996, 0.019, 0.7764], ["Y", 0.4295, 0.6093, 0.9001], ["Zr", 0.6325, 0.4485, 0.5584], ["Zr", 0.1001, 0.3998, 0.7413], ["O", 0.3902, 0.0755, 0.8907], ["Zr", 0.187, 0.6961, 0.7038], ["O", 0.2482, 0.0306, 0.5411], ["O", 0.899, 0.8912, 0.9775], ["O", 0.3476, 0.7045, 0.7867], ["Y", 0.0572, 0.8643, 0.8124], ["O", 0.5801, 0.718, 0.6637], ["O", 0.9122, 0.4115, 0.8793], ["Y", 0.8008, 0.9931, 0.6381], ["O", 0.464, 0.934, 0.719], ["Y", 0.4098, 0.8934, 0.7901], ["O", 0.1598, 0.2036, 0.8346], ["O", 0.6355, 0.642, 0.4677], ["O", 0.297, 0.531, 0.8595], ["O", 0.2621, 0.8469, 0.7085], ["Y", 0.9147, 0.6118, 0.8951], ["O", 0.765, 0.8266, 0.6073], ["O", 0.2639, 0.2849, 0.5996], ["O", 0.0232, 0.6984, 0.9512], ["O", 0.1918, 0.5271, 0.5669], ["O", 0.5845, 0.271, 0.567], ["O", 0.7746, 0.0027, 0.8482], ["O", 0.8011, 0.8411, 0.7082], ["O", 0.2062, 0.7398, 0.5032], ["Y", 0.9047, 0.6867, 0.7374], ["Zr", 0.5499, 0.1039, 0.7257], ["O", 0.093, 0.6955, 0.8567], ["O", 0.5955, 0.7677, 0.7661], ["Zr", 0.8406, 0.2894, 0.9187], ["O", 0.0897, 0.7802, 0.573], ["O", 0.5564, 0.453, 0.6166], ["O", 0.7922, 0.6131, 0.8463], ["O", 0.8966, 0.278, 0.6293], ["Y", 0.3053, 0.346, 0.8295], ["O", 0.5042, 0.0682, 0.7851], ["Y", 0.4445, 0.2567, 0.619], ["O", 0.3869, 0.3851, 0.98], ["O", 0.0744, 0.3506, 0.6764], ["O", 0.0236, 0.7206, 0.6857], ["O", 0.0421, 0.1334, 0.5848], ["Zr", 0.3987, 0.3913, 0.7256], ["Zr", 0.4393, 0.913, 0.9008], ["O", 0.9351, 0.2993, 0.972], ["O", 0.2391, 0.6542, 0.6396], ["O", 0.5177, 0.5349, 0.7159], ["O", 0.0937, 0.7035, 0.7664], ["Zr", 0.3114, 0.9908, 0.6769], ["Zr", 0.5124, 0.6033, 0.7822], ["Y", 0.9304, 0.7292, 0.6237], ["Y", 0.9997, 0.7613, 0.5078], ["Y", 0.1908, 0.2256, 0.5411], ["O", 0.5527, 0.6292, 0.8437], ["O", 0.0186, 0.318, 0.538], ["O", 0.0168, 0.9587, 0.5093], ["Y", 0.7192, 0.7925, 0.836], ["O", 0.5419, 0.8938, 0.8511], ["O", 0.6614, 0.0057, 0.6878], ["O", 0.634, 0.6259, 0.5631], ["O", 0.2234, 0.5198, 0.7151], ["O", 0.2795, 0.6014, 0.9498], ["Y", 0.6484, 0.1468, 0.8289], ["O", 0.491, 0.7931, 0.9467], ["O", 0.8865, 0.6797, 0.5554], ["O", 0.9425, 0.1712, 0.8867], ["O", 0.7794, 0.2981, 0.8149], ["O", 0.2361, 0.9618, 0.6218], ["O", 0.2599, 0.2949, 0.7541], ["Y", 0.9763, 0.2895, 0.83], ["Y", 0.7277, 0.3434, 0.7501], ["Y", 0.1645, 0.7878, 0.9146], ["O", 0.8455, 0.8087, 0.8906], ["O", 0.1871, 0.0933, 0.6992], ["O", 0.0142, 0.2583, 0.7616], ["Zr", 0.881, 0.2419, 0.5672], ["O", 0.9072, 0.0736, 0.692], ["Zr", 0.8486, 0.9974, 0.7442], ["O", 0.2296, 0.9552, 0.7989], ["O", 0.3825, 0.7936, 0.5676], ["O", 0.3293, 0.7918, 0.8793], ["O", 0.8067, 0.8005, 0.4894], ["Zr", 0.2426, 0.6907, 0.5767], ["O", 0.731, 0.3988, 0.6832], ["O", 0.5287, 0.1965, 0.9608], ["O", 0.9795, 0.9321, 0.6236], ["O", 0.7729, 0.0952, 0.58], ["O", 0.1314, 0.1321, 0.9727], ["O", 0.5297, 0.4498, 0.904], ["O", 0.0624, 0.9439, 0.8827], ["Zr", 0.9003, 0.4401, 0.6639], ["O", 0.9345, 0.4836, 0.7281], ["Zr", 0.21, 0.6128, 0.8147], ["O", 0.7905, 0.0695, 0.9455], ["Zr", 0.4078, 0.9494, 0.5437], ["O", 0.7586, 0.2069, 0.5063], ["Y", 0.2063, 0.4521, 0.635], ["O", 0.8682, 0.3934, 0.466], ["O", 0.4758, 0.0758, 0.5813], ["O", 0.3027, 0.2905, 0.8978], ["Zr", 0.6155, 0.8329, 0.7057], ["Zr", 0.8822, 0.9813, 0.8965], ["O", 0.1213, 0.4551, 0.8039], ["O", 0.5091, 0.0774, 0.4929], ["O", 0.5382, 0.4503, 0.504], ["O", 0.2936, 0.306, 0.4901], ["Y", 0.6783, 0.4558, 0.8522], ["Y", 0.9885, 0.5016, 0.5516], ["O", 0.6811, 0.2627, 0.8928], ["Zr", 0.6239, 0.1102, 0.5439], ["O", 0.7236, 0.1232, 0.7585], ["Y", 0.2024, 0.1244, 0.8963], ["O", 0.3857, 0.4756, 0.7838], ["O", 0.0184, 0.5754, 0.4864], ["O", 0.8665, 0.8261, 0.7871], ["O", 0.1298, 0.1452, 0.4696], ["O", 0.3685, 0.3856, 0.6648], ["Zr", 0.6252, 0.5445, 0.6644], ["O", 0.4961, 0.2778, 0.8412], ["Zr", 0.7127, 0.7717, 0.551], ["Zr", 0.4796, 0.2825, 0.9056], ["O", 0.2594, 0.9452, 0.947]]}, "structure_after_r2scan": {"lattice_angstrom": [[11.361, 0.0, 0.0], [0.0, 11.361, 0.0], [0.0, 0.0, 31.592]], "sites_fractional": [["Ge", 0.0275, 0.0195, 0.4562], ["Ge", 0.2315, 0.2418, 0.4452], ["Ge", 0.9666, 0.4875, 0.4421], ["Ge", 0.2677, 0.77, 0.4546], ["Ge", 0.4705, 0.9915, 0.4457], ["Ge", 0.7717, 0.2659, 0.4548], ["Ge", 0.5342, 0.5195, 0.4539], ["Ge", 0.7299, 0.7397, 0.4428], ["Ge", 0.1181, 0.378, 0.4032], ["Ge", 0.3645, 0.1267, 0.4011], ["Ge", 0.1286, 0.8767, 0.4076], ["Ge", 0.3782, 0.6226, 0.4117], ["Ge", 0.6266, 0.3709, 0.4081], ["Ge", 0.8787, 0.1224, 0.4104], ["Ge", 0.6175, 0.8819, 0.4038], ["Ge", 0.8652, 0.627, 0.3982], ["Ge", 0.9968, 0.2464, 0.3601], ["Ge", 0.2457, 0.9971, 0.358], ["Ge", 0.0023, 0.7531, 0.3598], ["Ge", 0.2514, 0.5036, 0.3616], ["Ge", 0.5005, 0.2509, 0.3603], ["Ge", 0.7519, 0.0038, 0.3613], ["Ge", 0.4954, 0.7475, 0.3609], ["Ge", 0.7432, 0.4931, 0.3579], ["Ge", 0.125, 0.125, 0.3147], ["Ge", 0.375, 0.375, 0.3147], ["Ge", 0.125, 0.625, 0.3147], ["Ge", 0.375, 0.875, 0.3147], ["Ge", 0.625, 0.125, 0.3147], ["Ge", 0.875, 0.375, 0.3147], ["Ge", 0.625, 0.625, 0.3147], ["Ge", 0.875, 0.875, 0.3147], ["Ge", 0.0, 0.0, 0.2697], ["Ge", 0.25, 0.25, 0.2697], ["Ge", 0.0, 0.5, 0.2697], ["Ge", 0.25, 0.75, 0.2697], ["Ge", 0.5, 0.0, 0.2697], ["Ge", 0.75, 0.25, 0.2697], ["Ge", 0.5, 0.5, 0.2697], ["Ge", 0.75, 0.75, 0.2697], ["Ge", 0.125, 0.375, 0.2248], ["Ge", 0.375, 0.125, 0.2248], ["Ge", 0.125, 0.875, 0.2248], ["Ge", 0.375, 0.625, 0.2248], ["Ge", 0.625, 0.375, 0.2248], ["Ge", 0.875, 0.125, 0.2248], ["Ge", 0.625, 0.875, 0.2248], ["Ge", 0.875, 0.625, 0.2248], ["Ge", 0.0, 0.25, 0.1798], ["Ge", 0.25, 0.0, 0.1798], ["Ge", 0.0, 0.75, 0.1798], ["Ge", 0.25, 0.5, 0.1798], ["Ge", 0.5, 0.25, 0.1798], ["Ge", 0.75, 0.0, 0.1798], ["Ge", 0.5, 0.75, 0.1798], ["Ge", 0.75, 0.5, 0.1798], ["Ge", 0.125, 0.125, 0.1349], ["Ge", 0.375, 0.375, 0.1349], ["Ge", 0.125, 0.625, 0.1349], ["Ge", 0.375, 0.875, 0.1349], ["Ge", 0.625, 0.125, 0.1349], ["Ge", 0.875, 0.375, 0.1349], ["Ge", 0.625, 0.625, 0.1349], ["Ge", 0.875, 0.875, 0.1349], ["Ge", 0.0051, 0.9916, 0.0915], ["Ge", 0.248, 0.2524, 0.0903], ["Ge", 0.0027, 0.4984, 0.088], ["Ge", 0.2545, 0.7472, 0.0888], ["Ge", 0.5011, 0.9979, 0.0883], ["Ge", 0.7529, 0.2488, 0.0889], ["Ge", 0.5073, 0.4951, 0.0899], ["Ge", 0.7487, 0.753, 0.0889], ["Ge", 0.1386, 0.3827, 0.0416], ["Ge", 0.3631, 0.1176, 0.0462], ["Ge", 0.1241, 0.868, 0.0433], ["Ge", 0.3872, 0.624, 0.0459], ["Ge", 0.6293, 0.3709, 0.0414], ["Ge", 0.8849, 0.119, 0.0486], ["Ge", 0.6325, 0.8833, 0.0404], ["Ge", 0.8682, 0.6199, 0.0447], ["Ge", 0.0251, 0.2292, 0.007], ["Ge", 0.2195, 0.0177, 0.9976], ["Ge", 0.9766, 0.7589, 0.001], ["Ge", 0.2912, 0.4888, 0.997], ["Ge", 0.4771, 0.253, 0.005], ["Ge", 0.7875, 0.9904, 0.9973], ["Ge", 0.5237, 0.7351, 1.0], ["Ge", 0.7305, 0.5216, 0.9955], ["O", 0.5162, 0.2894, 0.7373], ["O", 0.5862, 0.9085, 0.5392], ["O", 0.9763, 0.5212, 0.6204], ["O", 0.4126, 0.1322, 0.6759], ["Y", 0.1319, 0.1206, 0.7729], ["O", 0.7866, 0.4056, 0.5645], ["Zr", 0.0836, 0.9644, 0.5786], ["O", 0.7909, 0.489, 0.9457], ["O", 0.6386, 0.5056, 0.7821], ["O", 0.6281, 0.632, 0.9807], ["Y", 0.0324, 0.1465, 0.6557], ["O", 0.3748, 0.883, 0.4731], ["O", 0.7837, 0.6032, 0.6646], ["O", 0.9643, 0.0216, 0.7792], ["Y", 0.3998, 0.6102, 0.901], ["Zr", 0.613, 0.4442, 0.5584], ["Zr", 0.0781, 0.397, 0.7399], ["O", 0.3366, 0.0256, 0.869], ["Zr", 0.1641, 0.6927, 0.7013], ["O", 0.2313, 0.0223, 0.5431], ["O", 0.8938, 0.8819, 0.9818], ["O", 0.3284, 0.7164, 0.79], ["Y", 0.0288, 0.8573, 0.8096], ["O", 0.5558, 0.7222, 0.6674], ["O", 0.9056, 0.4264, 0.8798], ["Y", 0.774, 0.9836, 0.6392], ["O", 0.4337, 0.9447, 0.7264], ["Y", 0.3828, 0.9119, 0.8021], ["O", 0.1394, 0.2144, 0.8361], ["O", 0.6294, 0.641, 0.4677], ["O", 0.2703, 0.5245, 0.86], ["O", 0.2542, 0.8334, 0.6953], ["Y", 0.903, 0.6212, 0.8955], ["O", 0.7431, 0.8192, 0.6058], ["O", 0.2426, 0.2815, 0.5987], ["O", 0.0185, 0.7016, 0.9512], ["O", 0.1663, 0.5204, 0.5649], ["O", 0.5636, 0.2678, 0.5668], ["O", 0.7502, 0.0099, 0.8467], ["O", 0.7697, 0.8439, 0.7074], ["O", 0.196, 0.7351, 0.5018], ["Y", 0.8756, 0.684, 0.7324], ["Zr", 0.5257, 0.1089, 0.7294], ["O", 0.0772, 0.7016, 0.8554], ["O", 0.5772, 0.7737, 0.7695], ["Zr", 0.8311, 0.3099, 0.9195], ["O", 0.0752, 0.7788, 0.5722], ["O", 0.5366, 0.4536, 0.6166], ["O", 0.7609, 0.6232, 0.8542], ["O", 0.8769, 0.2676, 0.6297], ["Y", 0.2924, 0.3461, 0.8305], ["O", 0.4897, 0.077, 0.7911], ["Y", 0.4226, 0.2529, 0.6189], ["O", 0.3883, 0.3689, 0.981], ["O", 0.0532, 0.3411, 0.6759], ["O", 0.0007, 0.7227, 0.684], ["O", 0.014, 0.1271, 0.5814], ["Zr", 0.3715, 0.3956, 0.725], ["Zr", 0.4182, 0.9087, 0.9046], ["O", 0.9264, 0.2907, 0.9717], ["O", 0.2113, 0.6449, 0.637], ["O", 0.495, 0.5337, 0.7156], ["O", 0.0768, 0.7026, 0.7642], ["Zr", 0.2871, 0.999, 0.6799], ["Zr", 0.4875, 0.6115, 0.7815], ["Y", 0.9096, 0.7245, 0.6217], ["Y", 0.9873, 0.7586, 0.5067], ["Y", 0.1695, 0.2204, 0.5404], ["O", 0.5185, 0.6171, 0.8429], ["O", 0.9977, 0.3125, 0.5375], ["O", 0.005, 0.9555, 0.5071], ["Y", 0.7036, 0.7994, 0.8359], ["O", 0.5308, 0.8803, 0.8593], ["O", 0.6327, 0.01, 0.6898], ["O", 0.6195, 0.6216, 0.5631], ["O", 0.2018, 0.5159, 0.7125], ["O", 0.2702, 0.5732, 0.9526], ["Y", 0.6363, 0.1618, 0.8293], ["O", 0.4672, 0.7825, 0.9509], ["O", 0.8709, 0.6768, 0.5537], ["O", 0.9187, 0.1825, 0.8853], ["O", 0.7594, 0.3128, 0.8153], ["O", 0.1867, 0.0101, 0.6278], ["O", 0.2389, 0.2955, 0.7553], ["Y", 0.959, 0.3044, 0.8295], ["Y", 0.7028, 0.353, 0.7498], ["Y", 0.1358, 0.8099, 0.9111], ["O", 0.8531, 0.822, 0.8846], ["O", 0.1623, 0.0913, 0.7056], ["O", 0.9894, 0.2605, 0.7625], ["Zr", 0.8607, 0.2345, 0.5677], ["O", 0.8871, 0.0648, 0.6919], ["Zr", 0.8225, 0.999, 0.7444], ["O", 0.1973, 0.9505, 0.7953], ["O", 0.3588, 0.7956, 0.5711], ["O", 0.3097, 0.7842, 0.8847], ["O", 0.7968, 0.8002, 0.4883], ["Zr", 0.223, 0.6823, 0.5749], ["O", 0.7073, 0.3981, 0.6821], ["O", 0.5108, 0.1789, 0.9577], ["O", 0.9526, 0.9261, 0.6214], ["O", 0.7495, 0.0897, 0.5809], ["O", 0.1209, 0.1302, 0.9756], ["O", 0.5228, 0.4667, 0.9111], ["O", 0.0494, 0.963, 0.8819], ["Zr", 0.8782, 0.4311, 0.6628], ["O", 0.9138, 0.4812, 0.7261], ["Zr", 0.1931, 0.612, 0.8129], ["O", 0.7726, 0.0499, 0.9461], ["Zr", 0.3926, 0.9425, 0.5425], ["O", 0.744, 0.204, 0.5059], ["Y", 0.1812, 0.4448, 0.6337], ["O", 0.8594, 0.3932, 0.4665], ["O", 0.4582, 0.0698, 0.5806], ["O", 0.3056, 0.2721, 0.8975], ["Zr", 0.5835, 0.8394, 0.7094], ["Zr", 0.865, 0.9977, 0.8931], ["O", 0.0954, 0.4589, 0.8017], ["O", 0.4948, 0.0737, 0.492], ["O", 0.5238, 0.451, 0.5028], ["O", 0.2829, 0.2967, 0.4922], ["Y", 0.6521, 0.4667, 0.8515], ["Y", 0.9655, 0.4954, 0.5499], ["O", 0.6695, 0.2755, 0.8968], ["Zr", 0.6051, 0.1074, 0.5435], ["O", 0.7017, 0.1317, 0.7587], ["Y", 0.1845, 0.1208, 0.8942], ["O", 0.3539, 0.4869, 0.7829], ["O", 0.0066, 0.5734, 0.4861], ["O", 0.8447, 0.8206, 0.7844], ["O", 0.121, 0.1412, 0.4683], ["O", 0.3461, 0.3822, 0.664], ["Zr", 0.6034, 0.5487, 0.6641], ["O", 0.4909, 0.3017, 0.8444], ["Zr", 0.6965, 0.7667, 0.5489], ["Zr", 0.4781, 0.3022, 0.91], ["O", 0.254, 0.9572, 0.947]]}, "definitions": "The barrier for holes is the channel's valence edge less the insulator's, and that for electrons is the insulator's conduction edge less the channel's. By our own rule, the glass's valence edge passes over one filled level for every 20 anions, which in oxides usually puts it 0.2 to 0.7 eV under the highest, and with nitrogen can put it further. Its conduction edge passes over up to as many empty levels that are spread over fewer than ten atoms.", "run_times": ["r²SCAN and HSE06 on the channel's crystal in our DFT code (8 atoms): 44 s on 16 vCPUs (Intel Xeon).", "melt, quench and vibrations of the glass with PET-MAD, 6 runs (99 atoms): 1,968 to 2,516 s each on 4 vCPUs (AMD EPYC).", "r²SCAN relaxation of the glass in our DFT code, 6 runs (99 atoms): 97 to 996 s each on 16 vCPUs (AMD EPYC, Intel Xeon).", "levels of the glass in our DFT code, once with HSE06 and twice with dielectric-dependent PBE0, 6 runs (99 atoms): 216 to 471 s each on 16 vCPUs (AMD EPYC, Intel Xeon).", "melt and quench of the insulator on the channel with PET-MAD, 10 runs (225 atoms): 667 to 1,393 s each on 16 vCPUs (AMD EPYC, Intel Xeon).", "r²SCAN relaxation of the stack in our DFT code, 10 runs (225 atoms): 245 to 589 s each on 16 vCPUs (AMD EPYC, Intel Xeon)."]}